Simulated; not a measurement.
{"formula": "RbK2Br3", "space_group": "P-3m1", "property": "spin–orbit splittings at the band edges", "method": {"name": "r²SCAN with spin–orbit coupling", "program": "dft", "known_error": "In our tests on 11 semiconductors with no atom heavier than tellurium, r²SCAN's split-off energies were typically 5% under the measured ones (in Carrier and Wei, arXiv:cond-mat/0403409), while its gaps are usually too narrow, and its spin splittings have had only one test against measurement (Sakano et al., arXiv:1205.3005)."}, "notes": ["The bands, and so the gap, were made self-consistent with spin–orbit coupling, with no atom moved.", "The crystal has an inversion, which with time reversal keeps every level twofold, so no band's spins are split.", "The remaining notes are on the crystal's structure and ground state.", "The gap of a halide in r²SCAN+rVV10 is typically 25 to 35% too narrow, by our tests."], "caution": "Some of these results are doubtful; see the notes after them.", "values": {"r²SCAN_gap_without_the_coupling_eV": 5.07, "r²SCAN_gap_with_the_coupling_eV": 4.91, "valence_top_at": "Γ", "conduction_bottom_at": "Γ", "valence_spin_splitting_meV": 0, "valence_spin_splitting_coefficient_α_eV_Å": 0, "conduction_spin_splitting_meV": 0, "conduction_spin_splitting_coefficient_α_eV_Å": 0}, "structure": {"cell": {"a": 4.691, "c": 11.528}, "sites": [["Rb", "1a", 0, 0, 0], ["K", "2d", "1/3", "2/3", 0.339], ["Br", "1b", 0, 0, 0.5], ["Br", "2d", "1/3", "2/3", 0.8218]], "relaxed_in": "r²SCAN+rVV10", "starting_structure": "a calculated one from the Open Quantum Materials Database"}, "ground_state": {"method": "r²SCAN+rVV10", "program": "dft", "energy_above_hull_meV_per_atom": 3, "magnetic_order": "none"}, "notes_on_the_results": {"notes": ["Without the coupling, the valence edge at Γ has three levels within 7.1 meV. With it, the second pair of levels there lies 5.1 meV lower than the first, and the third 275 meV lower. The closest fit to one threefold level has a split-off energy of 273 meV. That doesn't count as a value, since without the coupling another level lies only 260 meV beyond them, and may be among those pairs.", "Without the coupling, the conduction edge isn't a threefold level that lies clear of the other bands, so it gets no split-off energy."]}, "run_times": {"this_property": ["r²SCAN single point, 2 runs (6 atoms): 5 s (50 k-points) and 6 s (243 k-points) on 4 vCPUs (Intel Xeon).", "r²SCAN single point with band energies, 2 runs (6 atoms, 50 k-points): 8 s (bands at 3 k-points) and 17 s (bands at 51 k-points) on 4 vCPUs (Intel Xeon).", "r²SCAN+SOC single point with band energies (6 atoms, 50 k-points, with a search for the band edges over many further k-points): 6 s on 16 vCPUs (Intel Xeon).", "Together these used 4.0 vCPU-minutes."]}}